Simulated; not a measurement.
{"formula": "Ni2CoSe4", "space_group": "Cm", "property": "band gap", "method": {"name": "HSE06, without phonons or spin–orbit coupling", "program": "dft", "known_error": "In our tests HSE06 left no gap in two magnets that are measured to have one of about 1 eV or more."}, "notes": ["The calculation keeps the crystal's symmetry, so it could miss a gap that needs orbitals or charges to order, or atoms to pair.", "The remaining notes are on the crystal's structure and ground state.", "Without a U, r²SCAN can turn an insulating sulfide or selenide with moments into a metal, as r²SCAN did GaV₄S₈ in our tests, though most such metals had no gap in HSE06 either.", "r²SCAN can give a metal moments that are too large, or that the real one lacks, and can choose the wrong order."], "caution": "Some of these results are doubtful; see the notes after them.", "structure": {"cell": {"a": 12.253, "b": 3.577, "c": 6.17, "beta": 119.54}, "sites": [["Ni", "2a", 0, 0, 0], ["Ni", "2a", 0.255, 0, 0.2803], ["Co", "2a", 0.5176, 0, 0.551], ["Se", "2a", 0.1338, 0, 0.8091], ["Se", "2a", 0.3856, 0, 0.7262], ["Se", "2a", 0.6235, 0, 0.304], ["Se", "2a", 0.8943, 0, 0.2528]], "relaxed_in": "r²SCAN", "starting_structure": "a calculated one from the Materials Project"}, "values": {"band_gap_eV": 0.0, "sizes_of_the_largest_moments_within_atomic_spheres_μB": {"Ni": 1.29, "Co": 0.13}}, "ground_state": {"method": "r²SCAN", "program": "dft", "energy_above_hull_meV_per_atom": 56, "band_gap_eV": 0.0, "magnetic_order": "ferrimagnetic"}, "notes_on_the_results": {"notes": ["Neither spin has a gap at the Fermi level in HSE06.", "HSE06's run for the gap ends with other moments than the ground state's: the net moment per formula unit goes from 0.18 to 0.50 μB.", "The remaining notes are on the crystal's structure and ground state.", "The crystal lies 56 meV per atom above another structure of this formula, one built by analogy with a form of Ni₂CoS₄, in space group Imma."]}, "run_times": {"this_property": ["HSE06 single point with band energies, 2 runs (7 atoms, 135 k-points, bands at 14 k-points, spin-polarised): 9.2 to 18 min each on 16 vCPUs (AMD EPYC).", "PBEsol+U single point, 6 runs (7 atoms, 36 k-points, spin-polarised): 8 to 16 s each on 4 vCPUs, summing to 64 s.", "PBEsol+U search for the lowest filling of the orbitals (7 atoms, 36 k-points, spin-polarised, light settings): 31 s on 4 vCPUs (Intel Xeon 6975P-C).", "Together these used 7.3 vCPU-hours."]}}